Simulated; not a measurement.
{"formula": "Zn3Fe3(AsO4)4", "space_group": "P2_1/c", "property": "refractive index and optical absorption", "method": {"name": "r²SCAN+U by independent particles, moved to HSE06's gap, without excitons, local fields, phonons or spin–orbit coupling", "program": "dft", "known_error": "We have no test on magnets, and in our tests on 54 other crystals with direct gaps over 1.2 eV, it missed the refractive index measured below the gap by 3% on average."}, "notes": ["In a magnet one shift for all transitions is crude, and those within an ion's own shell, which colour many such crystals, are missing.", "The onsets share the error of HSE06's gap. In our tests on 44 magnetic insulators of 3d metals, HSE06 missed the measured gap, mostly an edge of absorption, by 0.7 eV on average, and was usually too wide.", "The remaining notes are on the crystal's structure and ground state.", "In our tests on oxides, the gap in r²SCAN with a U missed measured ones by 0.5 eV on average, and was about as often too wide as too narrow.", "r²SCAN+U can choose the wrong magnetic order, or give one to a crystal that really has none."], "caution": "The crystal's structure or ground state is in some doubt; see the notes after the results.", "values": {"refractive_index_at_long_wavelengths": 1.84, "electronic_permittivity": 3.39, "refractive_index_at_589_nm": 1.88, "refractive_index_at_589_nm_by_polarisation": {"nearly perpendicular to the bc plane": 1.86, "along b": 1.88, "at 4° from c": 1.9}, "birefringence_at_long_wavelengths": 0.033, "birefringence_at_589_nm": 0.036, "abbe_number": null, "onset_of_direct_absorption_at_1_per_μm_eV": 3.9, "onset_above_band_gap_eV": 1.56, "onset_of_direct_absorption_at_10_per_μm_eV": 5.11, "direct_absorption_at_589_nm_per_μm": 0, "efficiency_of_an_ideal_solar_cell_0.5_μm_thick_by_direct_absorption_percent": 1.3}, "structure": {"cell": {"a": 8.365, "b": 5.245, "c": 15.768, "beta": 109.29}, "sites": [["Zn", "2a", 0, 0, 0], ["Zn", "4e", 0.288, 0.0864, 0.277], ["Fe", "2d", 0.5, 0, 0.5], ["Fe", "4e", 0.2135, 0.5368, 0.377], ["As", "4e", 0.0351, -0.0003, 0.6454], ["As", "4e", 0.4164, 0.523, 0.606], ["O", "4e", 0.0022, 0.6839, 0.6234], ["O", "4e", 0.0869, 0.1776, 0.5717], ["O", "4e", 0.1523, 0.5982, 0.8412], ["O", "4e", 0.1874, 0.0662, 0.7461], ["O", "4e", 0.2501, 0.5906, 0.5139], ["O", "4e", 0.3874, 0.5861, 0.7028], ["O", "4e", 0.4261, 0.2378, 0.898], ["O", "4e", 0.5154, 0.2469, 0.5997]], "relaxed_in": "r²SCAN+U (U = 2.5 eV on Fe)", "starting_structure": "a calculated one from the Materials Project"}, "ground_state": {"method": "r²SCAN+U", "program": "dft", "energy_above_hull_meV_per_atom": 48, "magnetic_order": "antiferromagnetic", "kind_of_order_is_decided_in_this_method": false}, "notes_on_the_results": {"notes": ["Every transition is moved up by 0.63 eV, which makes the least direct gap 2.38 eV, as in HSE06. The band gap in HSE06 is 2.34 eV, and without phonons nothing is absorbed between the two.", "The transition across r²SCAN+U's least direct gap, at Γ, is forbidden or nearly so: its Kane energy 2|p|²/m is under 0.01 eV. The first transition at that point whose mean Kane energy is 1 eV or more lies 2.24 eV higher.", "Direct absorption that is under 1 per μm, but can still matter in a thick piece, begins at the least direct gap of 2.38 eV.", "Some polarisation reaches 1 per μm at 3.82 eV, and at 4.21 eV all of them do, a spread of 0.39 eV. The first polarisation lies at 41° from c and the last at 16° from a, 85° apart. In between, the strongest absorption falls back to 1.5 per μm, at 4.03 eV.", "Up to 9 eV, the mean ε₂, smoothed by 0.1 eV, has a peak of 2.5 at 7.6 eV.", "The mean index rises by 0.0294 from 656 to 486 nm, for an Abbe number of 30.0, which doesn't count, since the crystal absorbs at or near those wavelengths.", "Sunlight (AM1.5G) offers 8.3 mA/cm² above the band gap of 2.34 eV, of which a film 500 nm thick on a mirror, with no reflection at its front, absorbs 0.7. With only the radiative loss of a perfect absorber with that gap, a film's efficiency would be 1.3%.", "The remaining notes are on the crystal's structure and ground state.", "The magnetic order is undecided, since the lowest states are too close to rank with confidence."]}, "run_times": {"this_property": ["HSE06 single point with band energies (52 atoms, 12 k-points, bands at 6 k-points, spin-polarised): 2.3 min on 32 vCPUs (AMD EPYC).", "r²SCAN+U single point with independent-particle optics (52 atoms, 72 k-points, 415 bands, k·p interpolation between the k-points, spin-polarised): 6.4 min on 16 vCPUs (AMD EPYC).", "r²SCAN+U single point with independent-particle optics (52 atoms, 72 k-points, 1 k-point for the optics, 101 empty bands, spin-polarised): 7.5 min on 16 vCPUs (AMD EPYC).", "Together these used 4.9 vCPU-hours."]}}